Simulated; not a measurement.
{"material": "amorphous Ag₁₁Te₈₉", "nominal_atomic_percent": {"Ag": 11.0, "Te": 89.0}, "how_its_cells_were_made": "The learned potential PET-MAD-S 1.6 cooled 6 melts of about 100 atoms (starting temperature 800 to 900 K) at 6.3 to 7.3 K/ps, under 1 GPa and with its pressure corrected to DFT's, to 45% of their starting temperature, and then to 300 K in a few ps. VASP, in r²SCAN+rVV10 without spin, then relaxed each glass's atoms and volume at 0 K. The melts were cooled under a load, which was chosen to bring six trial glasses near their measured densities. So fast a quench leaves more disorder than a real glass has, and the composition may really crystallise or unmix.", "cell": "Number 4 of 6. One cell's values scatter about the glass's.", "atoms_in_the_cell": {"Ag": 10, "Te": 87}, "structure": {"method": "A learned potential's quench, last relaxed in r²SCAN+rVV10 by our DFT code.", "cubic_cell_side_angstrom": 14.798, "positions_angstrom": {"Ag": [[6.7, 5.39, 7.3], [14.2, 10.95, 11.6], [4.62, 3.21, 4.07], [3.5, 13.7, 5.37], [12.88, 5.75, 0.53], [3.29, 9.94, 6.22], [3.83, 13.97, 13.23], [12.56, 1.53, 0.43], [9.96, 11.69, 14.66], [9.53, 6.9, 3.57]], "Te": [[9.17, 3.77, 7.12], [5.59, 0.53, 4.28], [6.65, 9.02, 0.88], [13.69, 0.51, 10.35], [10.63, 0.7, 13.34], [6.27, 0.28, 11.77], [12.58, 12.2, 0.83], [0.74, 9.7, 5.2], [10.51, 9.14, 13.56], [11.49, 1.93, 9.05], [1.43, 10.57, 0.59], [13.11, 12.68, 9.5], [14.59, 11.93, 7.15], [6.91, 9.24, 7.86], [0.62, 4.12, 3.76], [6.58, 10.96, 10.19], [4.77, 2.34, 10.54], [2.08, 5.86, 6.96], [10.13, 10.13, 10.64], [7.64, 3.35, 13.24], [11.62, 3.89, 11.88], [7.7, 12.35, 12.95], [1.59, 4.29, 9.25], [14.29, 7.45, 6.54], [2.66, 1.47, 12.04], [11.51, 0.28, 6.77], [4.15, 7.65, 7.73], [13.3, 14.05, 13.72], [8.74, 10.33, 2.24], [1.17, 9.05, 10.18], [7.18, 5.97, 1.89], [14.63, 3.41, 0.11], [7.49, 3.43, 3.09], [2.19, 11.16, 8.76], [0.57, 1.34, 7.07], [9.89, 11.06, 6.59], [8.79, 14.19, 0.6], [11.34, 8.27, 5.42], [12.72, 9.42, 9.73], [10.95, 3.78, 1.27], [5.28, 6.9, 4.04], [9.26, 5.42, 14.43], [14.28, 3.27, 12.1], [10.51, 6.16, 8.03], [4.44, 9.66, 3.39], [7.59, 7.38, 5.49], [12.15, 12.19, 5.31], [3.22, 3.26, 14.7], [13.94, 6.9, 13.02], [13.53, 9.56, 13.94], [6.7, 1.41, 6.75], [14.12, 6.48, 2.94], [1.68, 8.12, 2.92], [4.78, 3.47, 6.88], [14.33, 13.57, 3.15], [4.91, 6.36, 10.55], [1.2, 12.42, 13.24], [5.04, 11.63, 14.07], [1.63, 1.07, 0.86], [6.04, 13.13, 8.46], [2.14, 6.07, 11.23], [2.38, 13.58, 10.42], [11.04, 7.81, 1.39], [13.1, 3.36, 5.5], [5.19, 5.65, 13.42], [1.4, 0.67, 4.54], [9.12, 13.71, 7.45], [8.24, 3.68, 10.45], [4.54, 9.6, 12.22], [8.79, 0.96, 10.17], [12.21, 9.94, 3.37], [2.96, 0.08, 8.0], [3.18, 4.8, 2.39], [9.98, 14.37, 3.23], [5.65, 2.09, 0.56], [10.39, 12.78, 11.58], [5.42, 11.73, 6.1], [12.13, 6.59, 10.84], [7.27, 12.7, 2.76], [10.05, 4.02, 4.18], [4.2, 14.4, 1.39], [13.15, 4.94, 7.84], [3.52, 7.83, 14.26], [7.77, 8.2, 13.21], [12.47, 0.92, 3.12], [2.73, 12.12, 2.72], [7.87, 7.12, 9.48]]}}, "density": {"method": "The volume that VASP's r²SCAN+rVV10 gave after the learned potential's quench.", "known_error": "It was about 4% under the measured density in 32 chalcogenide glasses and films.", "g_per_cm3": 6.24}, "thermal_conductivity": {"method": "Calculated by the harmonic theory of Allen and Feldman, in r²SCAN+rVV10 without spin, by our plane-wave PAW DFT code. That relaxed the cell's atoms again at its volume, to 0.003 eV/Å, and found its force constants by perturbation theory, at 420 eV and Γ. They were interpolated to 4×4×4 wavevectors. The long-ranged forces of the Born charges are left out in this cell, where the filled and empty levels at that k-point, which may be a defect's, lie within 0.5 eV, and the levels there are smeared by 0.05 eV. A mode's diffusivity sums its couplings to the others by the heat flux, and we gave that sum's delta function a Gaussian's standard deviation of 0.26 meV, which is four spacings of the lower half of the modes. The modes have Bose–Einstein statistics, and the structure is frozen at every temperature. Anharmonicity, the long free paths of sound waves, any electrons' heat and a film's interfaces are left out.", "known_error": "It usually reads low, and it failed its check on changes. For about 35 chalcogenide glasses and films at room temperature, it gave a median of about 0.75 of the measured value, and 0.6 to 1.15 for eight in ten. Most bulk selenides read about 0.7, as did Ge₂Sb₂Te₅, the best-measured film, while one laboratory's films and two Te-rich glasses mostly read high. It followed the changes among bulk Ge–Ga–Se glasses, but among like tellurides it did worse than assuming none. Other temperatures are unchecked, and many such glasses soften or crystallise below 600 K.", "at_300_k_w_per_m_k": 0.178, "along_x_y_and_z_at_300_k_w_per_m_k": [0.178, 0.185, 0.17], "by_temperature_w_per_m_k": {"100 K": 0.167, "150 K": 0.173, "200 K": 0.176, "250 K": 0.177, "300 K": 0.178, "400 K": 0.178, "500 K": 0.178, "600 K": 0.179}}, "run_times": ["r²SCAN+rVV10 relaxation, perturbation theory and Allen–Feldman sums in our DFT code (97 atoms): 4,288 s on 16 vCPUs (AMD EPYC)."]}